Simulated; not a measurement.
{"formula": "Ag3Te2Se", "space_group": "Immm", "property": "relaxed structure and formation energy", "method": {"name": "r²SCAN", "program": "dft", "known_error": "On compounds other than oxides and halides in our tests, it missed measured formation enthalpies by 0.06 eV per atom and volumes by 1.6% on average. Its competing phases and elements may have used any of our builds. Put on one zero, their energies agreed within 0.13 meV per atom in nine of ten, but about one magnetic run in fifty ended in another state."}, "notes": ["A learned potential took the relaxation's first steps, and DFT finished it. No distortion of lower symmetry was looked for, except any that an order of spins or orbitals brings, so the crystal may be unstable against one.", "The values with spin–orbit coupling rest on a further run, with no atom moved. All the others leave it out.", "The hull is built from a list of measured and predicted phases of these elements, in the same method. Most of those were relaxed by a learned potential and then loosely by DFT, which in a few left the potential's cell as it was.", "In our tests the cohesive energies of 22 transition metals missed by 0.4 eV per atom on average, and a compound carries its elements' errors in proportion.", "The states at the Fermi level are averaged over about 0.1 eV.", "A label such as Ag1 counts that element's sites, in the structure's order.", "The formation energy is relative to fcc Ag, trigonal Te and trigonal Se.", "Our list of phases has no other structure of this formula, so none was compared."], "structure": {"cell": {"a": 4.013, "b": 5.736, "c": 12.157}, "sites": [["Ag", "2a", 0, 0, 0], ["Ag", "4i", 0, 0, 0.3441], ["Te", "4j", 0.5, 0, 0.1669], ["Se", "2d", 0.5, 0, 0.5]], "relaxed_in": "r²SCAN", "before_relaxation": {"source": "a calculated one from the Alexandria database", "space_group": "Immm", "cell": {"a": 4.077, "b": 5.748, "c": 12.166}, "sites": [["Ag", "2a", 0, 0, 0], ["Ag", "4i", 0, 0, 0.3437], ["Te", "4j", 0.5, 0, 0.1683], ["Se", "2d", 0.5, 0, 0.5]]}}, "values": {"formation_energy_eV_per_atom": -0.029, "energy_above_hull_meV_per_atom": 63, "cohesive_energy_eV_per_atom": 2.64, "band_gap_eV": 0.0, "states_at_fermi_level_per_eV_per_atom": 0.54, "unenhanced_sommerfeld_coefficient_mJ_per_K2_per_mol_of_atoms": 1.28, "density_g_per_cm3": 7.81, "volume_Å3_per_atom": 23.32, "magnetic_order": "none", "formation_energy_with_spin_orbit_eV_per_atom": -0.031, "band_gap_with_spin_orbit_eV": 0.0, "states_at_fermi_level_with_spin_orbit_per_eV_per_atom": 0.54, "dimensions_of_bonding": 3, "is_polar": false, "nearest_neighbours_Å": {"Ag–Se": 2.76, "Ag–Te": 2.85}, "neighbours": {"Ag1": "4 Te at 2.85 Å and 2 Se at 2.87 Å [AgTe₄Se₂ octahedron]", "Ag2": "2 Se at 2.76 Å and 4 Te (2 at 2.87 and 2 at 2.94 Å) [AgSe₂Te₄ octahedron, angles 86 to 93°]", "Te": "6 Ag (2 at 2.85, 2 at 2.87 and 2 at 2.94 Å)", "Se": "6 Ag (4 at 2.76 and 2 at 2.87 Å)"}, "shortest_distances_of_other_pairs_Å": {"Ag–Ag": 3.79}, "lowest_mixture_of_other_formulas": [{"formula": "Ag2Se", "space_group": "P2_12_12_1", "share_of_atoms": 0.5, "formation_energy_eV_per_atom": -0.132, "structure_is_from": "the Materials Project"}, {"formula": "Ag2Te", "space_group": "P2_1/c", "share_of_atoms": 0.25, "formation_energy_eV_per_atom": -0.103, "structure_is_from": "our own calculations"}, {"formula": "Te", "share_of_atoms": 0.25}], "energy_above_that_mixture_meV_per_atom": 63}, "notes_on_the_results": {"notes": ["Through its 4 Te and 2 Se, each Ag shares edges with 12 Ag, and corners with 6 Ag (Ag–Se/Te–Ag 175 to 180°).", "No lower state came from starting with parallel or opposed spins."]}, "run_times": {"relaxation_and_ground_state": ["The learned potential PET-MAD, first guess at the structure, which DFT may not use (6 atoms): 13 s on 4 vCPUs (AMD EPYC).", "r²SCAN single point, 9 runs: from 8 s (6 atoms, 64 k-points, spin-polarised) to 34 s (12 atoms, 120 k-points, spin-polarised, light settings) on 4 vCPUs (AMD EPYC), summing to 2.3 min.", "r²SCAN single point, 3 runs (12 atoms, spin-polarised, light settings): from 11 s (120 k-points) to 16 s (144 k-points) on 16 vCPUs (AMD EPYC), summing to 39 s.", "r²SCAN relaxation (6 atoms, 243 k-points, 5 steps): 16 s on 4 vCPUs (AMD EPYC).", "r²SCAN single point with band energies (6 atoms, 320 k-points, bands at 249 k-points): 11 s on 16 vCPUs (AMD EPYC).", "r²SCAN single point with density of states (6 atoms, 135 k-points, 1,080-point k-mesh for the density of states): 19 s on 4 vCPUs (AMD EPYC).", "r²SCAN+SOC single point with density of states (6 atoms, 135 k-points, 1,080-point k-mesh for the density of states): 20 s on 16 vCPUs (AMD EPYC).", "Together these used 31 vCPU-minutes."]}}